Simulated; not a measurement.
{"property": "migration barrier, by several methods", "host": "TiO2", "host_structure": "rutile", "defect": "interstitial Cu", "charge": 1, "unpaired_electrons": 0, "definition": "The highest point of the lowest path that was found on which the guest can travel without end in at least one direction, counted from the defect's lowest form (a form is a relaxed local minimum), at a fixed charge and spin. As for diffusion in equilibrium, the path needn't pass through that form, though a guest that starts there has to get out of it first. The guest may take a host atom's site while that atom stays beside it (within 3.3 Å for the lowest form, unless the path has a lower one, and about 4.5 Å on the way, or 0.3 Å more in the larger cell). It leaves out the energy to form the defect, and any trapping at others. That path is r²SCAN's, for travel along [0 0 1]. A rough first look in r²SCAN tried the charges +2, +1 and 0, and set aside 0, for which it had no lowest form that held its carriers. This one was taken as the lowest of the rest over part of the gap. It needn't be the stable one at a given Fermi level.", "in_every_method": "The structures are r²SCAN's, in fixed supercells on the host's r²SCAN lattice, and the other methods' values are at those. A method shares the doubts of those that it builds on. There is no zero-point, thermal or spin–orbit term, and the two functionals have no added dispersion term. The values are for supercells with no spin polarisation, and a state with opposite moments on two parts of the defect can be lower. A charged cell has a uniform background, and no correction, which would nearly cancel in a barrier.", "check_against_measurements": "The only measured barriers of interstitials in oxides were of H, Li and He in TiO₂, SnO₂ and In₂O₃. The methods agreed far better with each other than with those. The search can miss a lower form or path, which no later method would mend, and a measured barrier can include trapping or be along a harder direction.", "methods": [{"method": "r²SCAN", "program": "dft", "how": "Plane-wave PAW DFT, on the host's r²SCAN lattice, with the supercell fixed and all atoms free. Forms were relaxed from many starts and joined by climbing-image elastic bands, in r²SCAN at 420 eV, in 72 sites with one mean-value k-point. The search then went on from its low forms and hops in 270 sites with one mean-value k-point. In all it took 53 relaxations and 32 bands in r²SCAN. r²SCAN's barrier is from single points on the deciding structures, at 520 eV with 2×2×2 k-points. Those runs were made earlier, and aren't among the times below.", "known_error": "It missed 5 measured barriers in oxides by 0.42 eV on average (at worst 1.16 too low).", "barrier_eV": 0.07}, {"method": "HSE06", "program": "dft", "how": "r²SCAN's value, plus the change from r²SCAN to HSE06 in self-consistent single points, in 72 sites at 520 eV with one mean-value k-point.", "known_error": "It missed 5 measured barriers in oxides by 0.44 eV on average (at worst 1.17 too low).", "barrier_eV": 0.1}, {"method": "RPA+ on r²SCAN's orbitals", "program": "dft", "how": "r²SCAN's value, plus the change from r²SCAN to exact exchange with random-phase correlation and a local short-range correction, evaluated once on r²SCAN's orbitals. That is for the whole cell of 72 sites at 500 eV, without the cores' correlation, at the one k-point (½, ½, 0).", "known_error": "It missed 5 measured barriers in oxides by 0.47 eV on average (at worst 1.16 too low). Another k-point moved its change by up to 0.24 eV in a test with a small gap, and by 0.03 or less in four others.", "barrier_eV": 0.05, "each_run_with_its_scf": ["26.5 minutes on 32 vCPUs, with 18 GiB", "27.4 minutes on 32 vCPUs, with 17 GiB"]}, {"method": "RPA+ on HSE06's orbitals", "program": "dft", "how": "HSE06's value, plus the change from HSE06 to exact exchange with random-phase correlation and a local short-range correction, evaluated once on HSE06's orbitals. That is for the whole cell of 72 sites at 500 eV, without the cores' correlation, at the one k-point (½, ½, 0).", "known_error": "It missed 5 measured barriers in oxides by 0.47 eV on average (at worst 1.16 too low). Other k-points moved its change by up to 0.05 eV in five hops in Si and Ge.", "barrier_eV": 0.09, "each_run_with_its_scf": ["37.3 minutes on 32 vCPUs, with 23 GiB", "34.6 minutes on 32 vCPUs, with 23 GiB"]}, {"method": "CCSD(T) embedded in RPA+", "program": "dft", "how": "The value in RPA+ on HSE06's orbitals, plus the change when coupled cluster with singles, doubles and perturbative triples replaces it for 50 electrons on and around 1 Cu and 4 O, in the same cell and at the same k-point. It keeps about 8 to 11 virtual natural orbitals for each occupied one, with an MP2 correction for more. The rest of the crystal stays in RPA+.", "known_error": "It missed 5 measured barriers in oxides by 0.46 eV on average (at worst 1.13 too low). A larger region or more virtual orbitals moved it by up to 0.03 eV in five simple closed-shell hops.", "barrier_eV": 0.18, "each_run_with_its_scf_and_rpa": ["68.9 minutes on 32 vCPUs, with 23 GiB", "98.9 minutes on 32 vCPUs, with 23 GiB"]}], "warnings_in_those_runs": {"correlation_precision": "With these settings, the correlated method runs partly below double precision."}, "structures": {"about": "r²SCAN's places in the smaller cell, in Å, of the atoms near the change, at the minimum and then at the saddle, where like atoms are paired by nearness. The saddle needn't lie beside the minimum, so the arrows needn't show a single hop, and an atom's periodic image may be nearer to the guest than the place that is shown. A star marks CCSD(T)'s region.", "unit_cell_ang": [[4.597, 0.0, 0.0], [0.0, 4.597, 0.0], [0.0, 0.0, 2.953]], "supercell_ang": [[9.194, 0.0, 0.0], [0.0, 9.194, 0.0], [4.597, 4.597, 8.86]], "atoms": ["Cu* 0.00 0.00 0.00 → 0.00 0.00 -0.68", "O* -0.99 -1.49 -0.70 → -1.04 -1.55 -0.68", "O* 0.99 1.50 -0.70 → 1.04 1.55 -0.68", "O* 1.47 -0.97 0.82 → 1.43 -0.89 0.76", "O* -1.47 0.98 0.82 → -1.43 0.89 0.76", "O -1.42 0.90 -2.13 → -1.43 0.90 -2.12", "O 1.42 -0.89 -2.13 → 1.44 -0.89 -2.12", "Ti -2.51 -0.04 -0.70 → -2.58 -0.05 -0.68", "Ti 2.52 0.04 -0.69 → 2.59 0.05 -0.68", "Ti 0.03 -2.49 0.82 → -0.02 -2.41 0.80", "Ti -0.03 2.49 0.81 → 0.04 2.42 0.81", "O -0.89 -1.41 2.26 → -0.88 -1.39 2.24", "O 0.89 1.41 2.26 → 0.89 1.40 2.25", "Ti 0.03 2.30 -2.16 → 0.02 2.42 -2.16", "Ti -0.03 -2.31 -2.16 → -0.04 -2.41 -2.17", "Ti -2.27 0.03 2.27 → -2.19 0.04 2.23", "Ti 2.28 -0.02 2.27 → 2.19 -0.03 2.23"]}, "run_times": ["r²SCAN single point, in the DFT code, 2 runs (73 atoms): 10 to 12 s each on 16 vCPUs (AMD EPYC).", "HSE06 single point, in the DFT code, 2 runs (73 atoms): 42 to 44 s each on 16 vCPUs (AMD EPYC).", "RPA+ single point, in the DFT code, 4 runs (73 atoms): 1,592 to 2,240 s each on 32 vCPUs (Intel Xeon).", "CCSD(T) within RPA+ single point, in the DFT code, 2 runs (73 atoms): 4,136 to 5,937 s each on 32 vCPUs (Intel Xeon)."]}